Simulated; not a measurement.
{"formula": "AgCuHgSiS4", "space_group": "I-4", "property": "orbital make-up of the electronic states", "method": {"name": "r²SCAN, with Löwdin's projections of the states", "program": "our DFT code", "known_error": "In our tests on 61 crystals, our DFT code and VASP agreed within 0.05 eV on a centre and 1 point on a share nine times in ten, but another choice of orbitals often changes a share by 10 to 60% of itself, and typically moves a centre by 0.1 eV, or by 0.3 for an early metal's d and 0.7 for a metal's p."}, "notes": ["Our DFT code projects the states on free atoms' orbitals, made orthogonal by Löwdin's method, and our own script averages over energy, so counts and shares are approximate.", "A shell's centre is the mean energy of the middle 80% of its filled states, over all its element's atoms, and its marks are the means around their 10% and 90% points. Its count includes its share of the bonds, so a formally empty shell has one too.", "Energies are from the valence-band top, and states are counted down to −12 eV, or −17 for Hg 5d, Si 3p and S 3p. A shell may have gaps between its marks, so its centre is a mean and needn't be a level. Weight in a distant band can pull a mark far out, and the centre too.", "The shares of the highest filled and the lowest empty state are means over any states that are degenerate with them. Those within 0.3 eV can differ, since a flatter band nearby can outweigh that state.", "These states are calculated without spin–orbit coupling, which would split Hg 5d.", "The remaining notes are on the crystal's structure and ground state.", "r²SCAN puts Cu's and Ag's filled d levels too high, so such a compound's gap is typically 0.6 to 1.1 eV too narrow, and can close."], "caution": "Some of these results are doubtful; see the notes after them.", "structure": {"cell": {"a": 5.574, "c": 10.658}, "sites": [["Ag", "2a", 0, 0, 0], ["Cu", "2b", 0, 0, 0.5], ["Hg", "2c", 0, 0.5, 0.25], ["Si", "2d", 0, 0.5, 0.75], ["S", "8g", 0.1969, 0.2662, 0.6278]], "relaxed_in": "r²SCAN", "starting_structure": "a calculated one from the Open Quantum Materials Database"}, "values": {"filled_shells": {"Ag 4d": {"electrons_per_atom": 9.8, "centre_eV": -3.35, "lower_mark_eV": -4.8, "upper_mark_eV": -1.7}, "Cu 3d": {"electrons_per_atom": 9.8, "centre_eV": -1.45, "lower_mark_eV": -3.5, "upper_mark_eV": -0.4}, "Hg 5d": {"electrons_per_atom": 10.0, "centre_eV": -7.06, "lower_mark_eV": -7.5, "upper_mark_eV": -5.5}, "Si 3p": {"electrons_per_atom": 2.2, "centre_eV": null, "lower_mark_eV": null, "upper_mark_eV": -2.6}, "S 3p": {"electrons_per_atom": 4.8, "centre_eV": -3.73, "lower_mark_eV": -6.8, "upper_mark_eV": -0.8}}, "shares_within_0.3_eV_of_the_valence_band_top_percent": {"S 3p": 46, "Cu 3d": 41, "Ag 4d": 7, "Hg 5d": 1, "Si 3p": 1, "the rest": 4}, "shares_within_0.3_eV_of_the_conduction_band_bottom_percent": {"S 3p": 25, "Cu 3d": 4, "Ag 4d": 1, "the rest": 70}, "shares_of_the_highest_filled_state_percent": {"S 3p": 49, "Cu 3d": 39, "Ag 4d": 8, "Hg 5d": 1, "Si 3p": 1, "the rest": 3}, "shares_of_the_lowest_empty_state_percent": {"S 3p": 17, "Cu 3d": 3, "Ag 4d": 1, "the rest": 79}}, "ground_state": {"method": "r²SCAN", "program": "our DFT code", "energy_above_hull_meV_per_atom": 7, "magnetic_order": "none"}, "notes_on_the_results": {"notes": ["Part of Si 3p lies far down, among the s bands, which pull its lower mark down to −13.8 eV, and can pull its centre too, which comes out at −7.70 eV, so neither is given as a value.", "The rest of the states lies in shells that aren't named, such as most elements' outer s, or in no orbital, as between the atoms. At the conduction-band bottom it is so large that the named shells are a poor description. Most metals' empty p shells aren't projected on, so their neighbours' counts and shares take in part of that weight."]}, "run_times": {"this_property": ["Our DFT code, r²SCAN single point with density of states (8 atoms, 6×6×6 k-mesh, 11×11×11 k-mesh for the density of states): 11 s on 16 vCPUs (AMD EPYC)."]}}